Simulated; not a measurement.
{"formula": "Cr2Rh8Pt", "space_group": "C2/m", "property": "magnetocrystalline anisotropy and orbital moments", "method": {"name": "r²SCAN with spin–orbit coupling, in the projected form, by second variation, summed by tetrahedra", "program": "dft", "known_error": "On 20 ferromagnetic metals in our tests, given their measured structures and orders, it had the measured easy direction for 16 and the anisotropy constant within a factor of two for 10, but another order can reverse its sign. r²SCAN has no unique form for spins that can tilt. On 60 random magnets with small cells, in the DFT code but with smearing, older PAW data and coarser k-meshes, the spin–orbit part in its multicollinear form, which we trust less, differed from the projected form's by a median of 21%, and had the other sign for 6. In the projected form, second variation came within 10% of self-consistent runs for 56 of the 58 of those that had both."}, "notes": ["In the calculated order, spins are opposed in all of the Cr–Cr pairs at 2.73 Å and in none at 3.81 Å. The real crystal's pattern can be another.", "With so heavy an element, second variation can be a third off a self-consistent result.", "The anisotropy is for 0 K, and includes the dipolar energy. We haven't tested the orbital moments against measurements.", "An element's sites are numbered as they come in the structure.", "The remaining notes are on the crystal's structure and ground state.", "r²SCAN puts the magnetic metals Cr, Fe and Co too low in energy beside many of their compounds, so one that has been made can seem unstable, most of all where that element is among its competing phases.", "r²SCAN can give a metal moments that are too large, or that the real one lacks, and can choose the wrong order."], "structure": {"cell": {"a": 13.678, "b": 3.81, "c": 6.02, "beta": 105.51}, "sites": [["Cr", "4i", 0.2724, 0, 0.3587], ["Rh", "4i", 0.0954, 0, 0.4557], ["Rh", "4i", 0.1824, 0, 0.9077], ["Rh", "4i", 0.359, 0, 0.8087], ["Rh", "4i", 0.4522, 0, 0.2774], ["Pt", "2a", 0, 0, 0]], "relaxed_in": "r²SCAN", "starting_structure": "a calculated one from the Alexandria database"}, "values": {"anisotropy_constant_MJ_per_m3": 0.58, "anisotropy_energy_meV_per_magnetic_atom": 0.27, "easy_axis": "[0.83 0 1]", "hard_axis": "[−0.14 0 1]", "direction_is_clear_of_the_k_point_error": true, "orbital_moments_μB": {"spins along [0.83 0 1]": {"Cr": 0.012, "Rh2": 0.025, "Rh3": 0.015, "Rh4": 0.011}, "spins along b": {"Cr": 0.017, "Rh2": 0.017, "Rh3": 0.011, "Rh4": 0.015}}}, "ground_state": {"method": "r²SCAN", "program": "dft", "energy_above_hull_meV_per_atom": 49, "magnetic_order": "antiferromagnetic"}, "notes_on_the_results": {"notes": ["Spin–orbit coupling is added to the collinear state by second variation. In r²SCAN the spin moments within atomic spheres are Cr ±2.58, Rh1 ±0.03, Rh2 ±0.16, Rh3 ±0.13, Rh4 ±0.12 μB.", "The easiest direction is [0.83 0 1]. Spins along b cost 0.274 meV per magnetic atom more, and along [−0.14 0 1], the hardest, 0.724. The barrier between the first two is K = 0.58 MJ/m³, to within about 0.10 from the k-points and how they are summed.", "In meV per magnetic atom, the energy along b less that along [0.83 0 1] is made of +0.230 from spin–orbit coupling in second variation with smearing, +0.028 from removing the smearing and +0.016 from the dipolar fields between the atoms (without a sample's shape). Half the change in each element's spin–orbit energy is Cr +0.020, Rh −0.157, Pt +0.359. That splits what two elements cause together equally between them, and would add up to the first part if second order were exact.", "Orbital moments are means over a site's atoms, projected on orthogonalised (Löwdin) atomic orbitals, in second variation, and positive where parallel to the atom's spin.", "The dipolar part is summed over the spin density of the run without spin–orbit coupling. It leaves out each atom's field on itself, taking an atom to be all the points that lie nearest to it.", "In its projected form, r²SCAN sees the spin density only along the direction that is being tested, so a tilt of the spins away from that direction has no exchange field.", "The finest k-mesh has 7,290 points. The directions' energies are summed on it by tetrahedra, which have no smearing but converge more slowly with the k-mesh. The density, the spin and orbital moments and the elements' shares have a Gaussian smearing of 0.1 eV. The PAW data and the cutoff, of 627 eV, are the defaults of the DFT code."]}, "run_times": {"this_property": ["r²SCAN single point (11 atoms, 270 k-points, spin-polarised): 46 s on 8 vCPUs (Intel Xeon).", "NumPy and SciPy, dipolar sum over the spin density: 4 s on 8 vCPUs (Intel Xeon).", "r²SCAN single point with force-theorem magnetic anisotropy, continued from the converged state, 2 runs (11 atoms, 270 k-points, spin-polarised): 9.8 min (2,160-point k-mesh for the non-self-consistent bands) and 28 min (7,290-point k-mesh for the non-self-consistent bands) on 8 vCPUs (Intel Xeon).", "Together these used 5.2 vCPU-hours."]}}